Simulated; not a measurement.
{"formula": "K2Pb(SeO4)2", "space_group": "R-3m", "property": "effective masses", "method": {"name": "r²SCAN without spin–orbit coupling or phonons, as the bare bands' conductivity masses, averaged over each edge's carriers at 300 K", "program": "The DFT code and BoltzTraP2 26.3.1", "known_error": "Without spin–orbit coupling, masses in compounds of Tl, Pb, Bi, Po or At can be far off, and in our tests on two lead chalcogenides were about four times the measured ones or more."}, "notes": ["A carrier's mass is the harmonic mean over directions.", "The distance to the next band is the least at one k-point, among the states within 0.1 eV of the edge.", "Spin–orbit coupling on its heavy atoms can change the masses markedly.", "Coordinates of k are in the reciprocal axes of the conventional cell.", "The remaining notes are on the crystal's structure and ground state.", "The gap in r²SCAN is typically 20 to 30% too narrow, by our tests.", "With spin–orbit coupling a gap in r²SCAN is usually too narrow, so it needn't be nearer the real one than the gap without."], "structure": {"cell": {"a": 5.699, "c": 21.149}, "sites": [["K", "6c", 0, 0, 0.1996], ["Pb", "3a", 0, 0, 0], ["Se", "6c", 0, 0, 0.4012], ["O", "6c", 0, 0, 0.3238], ["O", "18h", 0.1578, 0.8422, 0.5726]], "relaxed_in": "r²SCAN", "starting_structure": "a calculated one, made by putting other elements into a structure from the Materials Project or the Crystallography Open Database and relaxing it with the learned potential PET-OMat"}, "values": {"electron_mass_mₑ": 0.61, "electron_masses_by_direction_mₑ": {"in the ab plane": 0.46, "along c": 2.0}, "electron_density_of_states_mass_mₑ": 0.72, "effective_density_of_conduction_states_at_300_K_per_cm3": 1.5e+19, "conduction_bottom_at": "zone-boundary point k = (0, 0, 1.5)", "distance_to_the_next_conduction_band_eV": 0.69, "hole_mass_mₑ": 2.9, "hole_masses_by_direction_mₑ": {"in the ab plane": 2.2, "along c": 7.0}, "hole_density_of_states_mass_mₑ": 9.0, "effective_density_of_valence_states_at_300_K_per_cm3": 6.8e+20, "valence_top_at": "near k = (0.27, 0.36, 1)", "distance_to_the_next_valence_band_eV": 0.43}, "ground_state": {"method": "r²SCAN", "program": "dft", "energy_above_hull_meV_per_atom": 0, "magnetic_order": "none"}, "run_times": {"this_property": ["r²SCAN single point with band energies, 2 runs (13 atoms, 4×4×4 k-mesh): 9 s (bands at 1 k-point) and 19 s (bands at 40 k-points) on 4 vCPUs (Intel Xeon).", "r²SCAN single point with band energies, 4 runs (13 atoms, 4×4×4 k-mesh): from 6 s (bands at 252 k-points) to 11 s (bands at 320 k-points) on 16 vCPUs (AMD EPYC), summing to 34 s.", "BoltzTraP2, band interpolation and Boltzmann transport (13 atoms, 3 bands, 488 irreducible k-points): 6 s on 4 vCPUs (AMD EPYC).", "Together these used 11 vCPU-minutes."]}}